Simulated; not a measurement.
{"formula": "HfNi7P2", "space_group": "I4/mmm", "property": "relaxed structure and formation energy", "method": {"name": "r²SCAN", "program": "dft", "known_error": "On compounds other than oxides and halides in our tests, it missed measured formation enthalpies by 0.06 eV per atom and volumes by 1.6% on average. Its competing phases and elements may have used any of our builds. Put on one zero, their energies agreed within 0.13 meV per atom in nine of ten, but about one magnetic run in fifty ended in another state."}, "notes": ["A learned potential took the relaxation's first steps, and DFT finished it. No distortion of lower symmetry was looked for, except any that an order of spins or orbitals brings, so the crystal may be unstable against one.", "The values with spin–orbit coupling rest on a further run, with no atom moved. All the others leave it out.", "The hull is built from a list of measured and predicted phases of these elements, in the same method. Most of those were relaxed by a learned potential and then loosely by DFT, which in a few left the potential's cell as it was.", "In our tests the cohesive energies of 22 transition metals missed by 0.4 eV per atom on average, and a compound carries its elements' errors in proportion.", "The states at the Fermi level are averaged over about 0.1 eV.", "A label such as Ni1 counts that element's sites, in the structure's order.", "The formation energy is relative to hcp Hf, ferromagnetic fcc Ni and black P (measured enthalpies usually start from red P or else from white P, which lies higher).", "Our list of phases has no other structure of this formula, so none was compared."], "values": {"formation_energy_eV_per_atom": -0.516, "energy_above_hull_meV_per_atom": 44, "cohesive_energy_eV_per_atom": 5.09, "band_gap_eV": 0.0, "states_at_fermi_level_per_eV_per_atom": 0.4, "unenhanced_sommerfeld_coefficient_mJ_per_K2_per_mol_of_atoms": 0.93, "density_g_per_cm3": 8.96, "volume_Å3_per_atom": 12.08, "magnetic_order": "none", "formation_energy_with_spin_orbit_eV_per_atom": -0.519, "band_gap_with_spin_orbit_eV": 0.0, "states_at_fermi_level_with_spin_orbit_per_eV_per_atom": 0.4, "dimensions_of_bonding": 3, "is_polar": false, "nearest_neighbours_Å": {"Ni–P": 2.24, "Hf–Ni": 2.6}, "neighbours": {"Hf": "12 Ni (4 at 2.60 and 8 at 2.64 Å) [cuboctahedron]", "Ni1": "4 Hf at 2.60 Å and 8 Ni at 2.64 Å [cuboctahedron]", "Ni2": "4 P at 2.25 Å and 6 Ni (2 at 2.57 and 4 at 2.60 Å) [NiP₄ tetrahedron]", "Ni3": "2 P at 2.24 Å (111° apart), 7 Ni (1 at 2.57, 4 at 2.60 and 2 at 2.64 Å) and 2 Hf at 2.64 Å", "P": "8 Ni (4 at 2.24 and 4 at 2.25 Å) [PNi₈ cube]"}, "shortest_distances_of_other_pairs_Å": {"Hf–Hf": 3.68}, "lowest_mixture_of_other_formulas": [{"formula": "HfNi4P2", "space_group": "P4_2/mnm", "share_of_atoms": 0.7, "formation_energy_eV_per_atom": -0.801, "structure_is_from": "the Materials Project"}, {"formula": "Ni", "share_of_atoms": 0.3}], "energy_above_that_mixture_meV_per_atom": 44}, "structure": {"cell": {"a": 3.679, "c": 17.849}, "sites": [["Hf", "2a", 0, 0, 0], ["Ni", "2b", 0, 0, 0.5], ["Ni", "4d", 0, 0.5, 0.25], ["Ni", "8g", 0, 0.5, 0.1061], ["P", "4e", 0, 0, 0.3227]], "relaxed_in": "r²SCAN", "before_relaxation": {"source": "a calculated one from the Alexandria database", "space_group": "I4/mmm", "cell": {"a": 3.72, "c": 17.954}, "sites": [["Hf", "2a", 0, 0, 0], ["Ni", "2b", 0, 0, 0.5], ["Ni", "4d", 0, 0.5, 0.25], ["Ni", "8g", 0, 0.5, 0.106], ["P", "4e", 0, 0, 0.3227]]}}, "notes_on_the_results": {"notes": ["Through its 4 P, Ni2 shares edges with 6 Ni, and corners with 16 Ni (Ni–P–Ni 109 to 179°). Through its 2 P, Ni3 shares an edge with 1 Ni, and corners with 12 Ni (Ni–P–Ni 71 to 179°). That count leaves out Hf.", "No lower state came from starting with parallel or opposed spins. The first, coarse run had moments, which died in the relaxation."]}, "run_times": {"relaxation_and_ground_state": ["The learned potential PET-OMat, first guess at the structure, which DFT may not use (10 atoms): 8 s on 4 vCPUs (AMD EPYC).", "r²SCAN single point, 9 runs: from 8 s (10 atoms, 256 k-points, light settings) to 49 s (20 atoms, 128 k-points, spin-polarised, light settings) on 4 vCPUs (AMD EPYC), summing to 2.7 min.", "r²SCAN single point, 2 runs (20 atoms, spin-polarised, light settings): 23 s (128 k-points) and 25 s (196 k-points) on 16 vCPUs (AMD EPYC).", "r²SCAN relaxation, 2 runs (10 atoms, 400 k-points, spin-polarised, 5 steps): 15 to 16 s each on 16 vCPUs (AMD EPYC).", "r²SCAN single point with band energies (10 atoms, 512 k-points, bands at 184 k-points): 11 s on 16 vCPUs (AMD EPYC).", "r²SCAN single point with density of states (10 atoms, 144 k-points, 1,152-point k-mesh for the density of states): 17 s on 4 vCPUs (AMD EPYC).", "r²SCAN+SOC single point with density of states (10 atoms, 144 k-points, 1,152-point k-mesh for the density of states): 21 s on 16 vCPUs (AMD EPYC).", "Together these used 42 vCPU-minutes."]}}